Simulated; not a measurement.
{"material": "amorphous Hf₅₃Al₄₇ oxide", "nominal_atomic_percent": {"Al": 17.0, "Hf": 19.17, "O": 63.83}, "how_its_cells_were_made": "The learned potential PET-MAD-S 1.6 cooled 6 melts of about 100 atoms (starting temperature 4100 to 4400 K) at 90 to 98 K/ps, with its pressure corrected to DFT's, to 45% of their starting temperature, and then to 300 K in a few ps. VASP, in r²SCAN+rVV10 without spin, then relaxed each glass's atoms and volume at 0 K. Springs kept the hot anions from pairing. So fast a quench leaves more disorder than a real glass has, and the composition may really crystallise or unmix.", "cell": "Number 5 of 6. One cell's values scatter about the glass's.", "atoms_in_the_cell": {"Al": 16, "Hf": 19, "O": 62}, "structure": {"method": "A learned potential's quench, last relaxed in r²SCAN+rVV10 by our DFT code.", "cubic_cell_side_angstrom": 10.309, "positions_angstrom": {"Al": [[5.34, 7.8, 5.78], [9.2, 9.62, 3.46], [7.99, 3.01, 6.34], [1.94, 2.87, 2.13], [9.12, 4.69, 0.97], [8.28, 7.58, 5.05], [1.2, 0.92, 4.41], [0.19, 1.71, 8.87], [0.46, 3.53, 6.07], [6.99, 8.89, 0.49], [4.81, 1.73, 2.06], [4.4, 5.15, 7.4], [8.95, 1.33, 1.14], [5.94, 5.21, 10.13], [8.61, 3.84, 8.77], [3.74, 9.27, 3.19]], "Hf": [[1.7, 9.03, 7.91], [7.35, 6.86, 8.4], [6.83, 1.45, 9.29], [10.18, 7.96, 0.23], [5.98, 6.71, 3.03], [4.06, 7.92, 0.12], [4.99, 3.66, 4.4], [2.7, 6.67, 4.91], [1.59, 0.03, 1.45], [3.31, 2.01, 6.77], [6.3, 0.54, 4.48], [3.08, 5.33, 1.93], [1.48, 5.13, 9.36], [0.06, 6.0, 3.43], [4.98, 9.73, 7.85], [7.94, 3.47, 3.44], [3.69, 2.79, 9.86], [8.75, 10.14, 6.59], [10.3, 6.36, 6.78]], "O": [[1.62, 2.22, 5.58], [6.04, 7.95, 7.44], [4.05, 3.89, 6.24], [2.17, 3.81, 0.57], [7.17, 3.05, 7.95], [7.78, 9.34, 4.79], [3.93, 5.37, 3.91], [10.18, 9.29, 1.81], [9.34, 3.39, 4.98], [9.45, 7.87, 3.71], [9.15, 6.03, 5.19], [2.56, 6.47, 0.2], [2.0, 2.15, 8.56], [5.48, 9.48, 9.9], [7.67, 4.85, 10.18], [3.67, 3.04, 2.81], [3.54, 8.34, 8.5], [6.63, 6.96, 4.94], [0.05, 0.08, 7.88], [0.33, 1.21, 0.33], [4.45, 6.83, 1.81], [0.95, 1.62, 2.81], [1.3, 4.43, 2.73], [5.48, 2.07, 0.43], [10.22, 6.22, 1.09], [8.65, 5.44, 7.78], [1.17, 5.35, 5.16], [2.29, 10.04, 3.69], [6.18, 2.27, 3.22], [6.81, 3.83, 5.28], [8.8, 3.03, 1.64], [6.27, 4.75, 2.95], [8.76, 8.02, 6.82], [7.1, 0.04, 7.89], [10.08, 4.2, 9.8], [0.96, 4.7, 7.42], [4.14, 6.58, 6.39], [4.35, 7.95, 4.18], [3.06, 1.49, 1.07], [8.32, 8.07, 9.8], [1.92, 6.93, 3.08], [3.25, 9.09, 1.5], [4.59, 4.46, 0.57], [5.86, 5.35, 8.32], [3.0, 10.3, 7.03], [5.99, 7.01, 10.13], [7.7, 0.21, 0.43], [10.13, 10.3, 4.96], [1.44, 9.18, 9.97], [0.59, 7.08, 8.72], [4.71, 1.56, 8.32], [1.48, 7.78, 6.3], [9.68, 2.75, 7.38], [4.68, 1.7, 5.26], [5.02, 0.13, 2.88], [3.31, 4.49, 8.62], [8.45, 0.8, 2.87], [6.95, 8.14, 2.09], [8.68, 5.21, 2.67], [8.72, 2.1, 9.57], [5.32, 9.6, 5.81], [7.7, 1.37, 5.72]]}}, "density": {"method": "The volume that VASP's r²SCAN+rVV10 gave after the learned potential's quench.", "known_error": "It was 4% from the measured density (root mean square) in 45 oxide glasses and dense films.", "g_per_cm3": 7.3}, "thermal_conductivity": {"method": "Calculated by the harmonic theory of Allen and Feldman, in r²SCAN+rVV10 without spin, by our plane-wave PAW DFT code. That relaxed the cell's atoms again at its volume, to 0.003 eV/Å, and found its force constants by perturbation theory, at 500 eV and Γ. They were interpolated to 4×4×4 wavevectors, with the long-ranged forces of the Born charges. A mode's diffusivity sums its couplings to the others by the heat flux, and we gave that sum's delta function a Gaussian's standard deviation of 1.4 meV, which is four spacings of the lower half of the modes. The modes have Bose–Einstein statistics, and the structure is frozen at every temperature. Anharmonicity, the long free paths of sound waves, any electrons' heat and a film's interfaces are left out.", "known_error": "It usually reads low, and it failed its check on films. For about 55 bulk oxide glasses at room temperature, it gave a median 0.8 of the measured value, and 0.65 to 1.1 for eight in ten. About a quarter of those were measured as diffusivities, which we multiplied by our own heat capacities. For 19 oxide and nitride films the median was 0.8 too, but that range was 0.5 to 1.6, and it predicted the changes between one laboratory's films no better than assuming none. In–Zn and In–Ga–Zn oxides read 0.45 to 0.75, and no oxide of Hf or Zr could be checked. Other temperatures are nearly unchecked, and the cold values can be much lower still, as Si₃N₄'s was at 100 K.", "at_300_k_w_per_m_k": 0.9, "along_x_y_and_z_at_300_k_w_per_m_k": [0.879, 0.878, 0.943], "by_temperature_w_per_m_k": {"100 K": 0.374, "150 K": 0.555, "200 K": 0.703, "250 K": 0.816, "300 K": 0.9, "400 K": 1.01, "500 K": 1.07, "600 K": 1.11}}, "dielectric_response": {"method": "Perturbation theory in r²SCAN+rVV10 by our DFT code, on a shifted 2×2×2 mesh, with the ions' part from the harmonic modes at Γ. One soft mode can dominate that part in a cell.", "known_error": "These weren't themselves checked against measurements. In 356 oxide cells both constants were a median 2% above those of a method in VASP, whose static constant erred by about 25% against measured oxides. That one was 1.6 to 1.8 times too high for five of nine films with much La or Zr, and only 0.4 to 0.6 of the four highest measured constants, those of Nb₂O₅, SrTa₂O₆, LaLuO₃ and a bismuth borate.", "electronic_dielectric_constant": 3.85, "static_dielectric_constant": 15.6, "mean_born_charges_e": {"Al": 3.01, "Hf": 4.83, "O": -2.26}}, "run_times": ["r²SCAN+rVV10 relaxation, perturbation theory with a field and Allen–Feldman sums in our DFT code (97 atoms): 562 s on 16 vCPUs (AMD EPYC)."]}